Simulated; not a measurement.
{"fragment": "tmeda", "formula": "C6H16N2", "abbreviations": {"tmeda": "tetramethylethylenediamine, C6H16N2"}, "face": "NiAl(100)", "about": "Part of a network of reactions for the thermal atomic layer deposition of NiAl on itself. The slab was cut from the crystal at rev-vdW-DF2's lattice (a = 2.881 Å), and is 8.6 Å thick, with its lowest 57% of atoms held and Al outermost. In rev-vdW-DF2 its surface energy is 26% above that of the lowest face that was tried, (110), at chemical potentials midway between those of the film's equilibria with its two neighbouring solids. In rev-vdW-DF2's tests of this slab with Cl, CO and an adatom, a finer k-mesh than the energies' moved an energy of adsorption by up to 0.02 eV (1.4%), a wider cell (where the site was the same) by 0.007 eV (0.4%), and more held layers by 0.03 eV (1.9%), where the percentages are of those energies' mean size.", "method": "Plane-wave PAW DFT. rev-vdW-DF2 made the structures and vibrations, from starts that learned potentials proposed, and r²SCAN+rVV10, optB88-vdW and RPBE are single points on those structures. optB88-vdW is close kin to rev-vdW-DF2, so their agreement shows little, and RPBE has no dispersion, so it binds large fragments too weakly. A star marks what is adsorbed. Each fragment is alone in its cell on a clean face, where a film that grows is crowded and rough. Energies are electronic, with no zero-point energy unless they say so. The slab is Al48Ni36, with its lowest 48 atoms held, in a cell of 1.00 nm² by 25 Å, with a dipole correction. Its k-mesh is 2×2 shifted for structures and 3×3 shifted for energies, which are extrapolated from a Gaussian smearing of 0.2 eV. Each energy had a search for lower electronic states. rev-vdW-DF2's also tested for a magnet, and the other methods have spin only where it found one. Free molecules and solids were relaxed in rev-vdW-DF2 too, in cells and meshes of their own, and each method has one cutoff for them and the slab. Atoms count as bonded within 1.22 times the sum of their covalent radii plus 0.1 Å, and hollows of different stacking aren't told apart. Wavenumbers are with the slab held still, so by the reduced mass the stretch of a bond to one of its atoms is too low, by up to about half where that atom is much the lighter.", "search": "The learned potential PET-MAD relaxed 112 starts, which were made by docking it at random sites. It then tried 96 changes to the lowest. Another learned potential relaxed 144 more starts. DFT relaxed 2 of the proposed structures.", "known_errors": ["Against 9 binding energies of H, O and small molecules on Ru, Rh and Ir, derived from measurements, the mean absolute error was 0.33 eV (29% of the mean size) in rev-vdW-DF2, 0.49 (43%) in r²SCAN+rVV10, 0.33 (29%) in optB88-vdW and 0.29 (25%) in RPBE. In rev-vdW-DF2, all of them were too strong. RPBE's error is mostly that of NH₃ and two alkanes, which it binds too weakly or not at all. In rev-vdW-DF2, 7 differences between them of over 0.2 eV (0.61 on average) were 25% off, and 100% had the right sign. So rev-vdW-DF2 missed our pass mark (0.2 eV and 25%, with differences under 50% off and 85% right in sign). Trends between faces are barely tested. No measured case had a halogen, a precursor or a large ligand, or was on Mo or a compound.", "A random 75 early fragments were searched again, about three times as hard and from another seed. In rev-vdW-DF2 that found a state over 0.1 eV lower (3% of a mean formation energy) in 6 of them, by at most 0.8 eV. The larger ones among them had had about 50 to 65 starts on PET-MAD, where later ones have 112."], "adsorption_energy_eV": {"reaction": "tmeda(g) → tmeda*", "rev-vdW-DF2": -1.74, "r²SCAN+rVV10": -1.89, "optB88-vdW": -1.83, "RPBE": -0.17, "range": "1.72 eV, 122% of their mean size (0.15 eV without RPBE)", "signs": "agree"}, "formation_energy_eV": {"reaction": "6 CH4(g) + 2 NH3(g) → tmeda* + 7 H2(g)", "rev-vdW-DF2": 4.0, "r²SCAN+rVV10": 4.6, "optB88-vdW": 3.89, "RPBE": 6.99, "range": "3.10 eV, 64% of their mean size (0.71 eV without RPBE)", "signs": "agree"}, "desorption": {"about": "Whole, by detailed balance with an ideal gas, assuming that every collision sticks with no barrier, on 15 sites a nm². It may react sooner. The adsorbate's atoms vibrate harmonically on a rigid slab, with imaginary modes and those under 50 cm⁻¹ raised to that, which understates the entropy of what is loosely bound.", "°C": [200, 300, 400], "rev-vdW-DF2_zero_point_change_on_adsorbing_eV": 0.07, "free_energy_of_adsorption_at_10_Pa_eV": {"rev-vdW-DF2": [-0.19, 0.12, 0.42], "r²SCAN+rVV10": [-0.33, -0.03, 0.28], "optB88-vdW": [-0.27, 0.03, 0.34]}, "log10_rate_constant_per_s": {"rev-vdW-DF2": [1.8, 4.9, 7.0], "r²SCAN+rVV10": [0.3, 3.6, 5.9], "optB88-vdW": [1.0, 4.1, 6.3], "range": [1.5, 1.3, 1.1]}, "unbound_at_this_structure_or_too_weakly_bound_for_a_rate_in": ["RPBE"]}, "in_rev-vdW-DF2": {"bonded": "N to 1 Al (×2)", "bonds_to_the_slab_Å": {"N5–Al(s)": [2.24], "N16–Al(s)": [2.24]}, "own_bonds_Å": {"C1–N5": 1.49, "N5–C6": 1.49, "N5–C10": 1.5, "C10–C13": 1.53, "C13–N16": 1.5, "N16–C17": 1.49, "N16–C21": 1.49}, "bader_charge_e": -0.39, "bader_charges_e": {"C1": 0.27, "N5": -1.08, "C6": 0.26, "C10": 0.27, "C13": 0.27, "N16": -1.08, "C17": 0.26, "C21": 0.27}, "work_function_eV": {"clean": 4.22, "with_it": 2.47}, "largest_move_of_a_slab_atom_Å": 0.17, "wavenumbers_cm-1": "73 80 89 147 149 160 197 211 213 255 277 297 310 334 337 344 442 443 452 479 515 775 793 850 950 958 993 1006 1020 1057 1076 1085 1114 1137 1162 1167 1209 1214 1280 1292 1339 1369 1379 1387 1399 1401 1412 1414 1418 1420 1429 1430 1438 1439 1448 1452 2815 2823 2889 2890 2897 2898 2900 2921 2970 2972 2978 2978 3004 3006 3012 3013", "poses_and_their_eV_above_it_on_the_structures_mesh": [["N to 1 Al (×2)", 0.0], ["N to 1 Al (×2)", 0.05]], "structure_Å": "C1 0.00 0.00 3.01; H2 0.79 -0.66 2.64; H3 0.06 0.10 4.11; H4 -0.97 -0.45 2.74; N5 0.09 1.34 2.38; C6 -1.09 2.12 2.84; H7 -2.00 1.64 2.46; H8 -1.12 2.15 3.95; H9 -1.03 3.15 2.46; C10 1.30 2.08 2.88; H11 1.38 2.99 2.25; H12 1.07 2.42 3.91; C13 2.60 1.29 2.88; H14 2.82 0.95 3.91; H15 2.52 0.38 2.25; N16 3.81 2.03 2.38; C17 4.99 1.25 2.84; H18 4.93 0.22 2.46; H19 5.90 1.73 2.46; H20 5.01 1.22 3.95; C21 3.90 3.37 3.01; H22 4.86 3.82 2.74; H23 3.84 3.27 4.11; H24 3.11 4.03 2.64; Al(s) 0.02 1.26 0.15; Al(s) 3.88 2.11 0.15"}, "run_times": ["a search for a fragment's poses with the learned potential PET-MAD (108 atoms): 846 s on 16 vCPUs (AMD EPYC).", "relaxations with a learned potential, and not DFT (108 atoms): 32 s on one shared H100.", "rev-vdW-DF2 relaxation of a slab, 3 runs (84 to 108 atoms): 53 to 286 s each on 16 vCPUs (AMD EPYC, Intel Xeon).", "rev-vdW-DF2 single point on a slab, with a search for lower electronic states, 3 runs (84 to 108 atoms): 25 to 516 s each on 16 vCPUs (AMD EPYC, Intel Xeon).", "r²SCAN+rVV10 single point on a slab, with a search for lower electronic states, 2 runs (84 to 108 atoms): 156 to 214 s each on 16 vCPUs (AMD EPYC, Intel Xeon).", "optB88-vdW single point on a slab, with a search for lower electronic states, 2 runs (84 to 108 atoms): 37 to 48 s each on 16 vCPUs (AMD EPYC).", "RPBE single point on a slab, with a search for lower electronic states, 2 runs (84 to 108 atoms): 42 to 58 s each on 16 vCPUs (AMD EPYC, Intel Xeon).", "rev-vdW-DF2 force constants of an adsorbate by finite differences in the DFT code, 4 runs (108 atoms): 519 to 1,692 s each on 16 vCPUs (AMD EPYC, Intel Xeon)."]}